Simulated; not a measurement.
{"formula": "Ag2Pb3Br8", "space_group": "C2/m", "property": "orbital make-up of the electronic states", "method": {"name": "r²SCAN+rVV10, with Löwdin's projections of the states", "program": "our DFT code", "known_error": "In our tests on 61 crystals, our DFT code and VASP agreed within 0.05 eV on a centre and 1 point on a share nine times in ten, but another choice of orbitals often changes a share by 10 to 60% of itself, and typically moves a centre by 0.1 eV, or by 0.3 for an early metal's d and 0.7 for a metal's p."}, "notes": ["Our DFT code projects the states on free atoms' orbitals, made orthogonal by Löwdin's method, and our own script averages over energy, so counts and shares are approximate.", "A shell's centre is the mean energy of the middle 80% of its filled states, over all its element's atoms, and its marks are the means around their 10% and 90% points. Its count includes its share of the bonds, so a formally empty shell has one too.", "Energies are from the valence-band top, and states are counted down to −12 eV, or −17 for Pb 6s, Pb 6p and Br 4p. A shell may have gaps between its marks, so its centre is a mean and needn't be a level. Weight in a distant band can pull a mark far out, and the centre too.", "The shares of the highest filled and the lowest empty state are means over any states that are degenerate with them. Those within 0.3 eV can differ, since a flatter band nearby can outweigh that state.", "The rest of the states lies in shells that aren't named, such as most elements' outer s, or in no orbital, as between the atoms. Most metals' empty p shells aren't projected on, so their neighbours' counts and shares take in part of that weight.", "These states are calculated without spin–orbit coupling, which would split Br 4p and Pb 6p.", "The remaining notes are on the crystal's structure and ground state.", "r²SCAN+rVV10 puts Cu's and Ag's filled d levels too high, so such a compound's gap is typically 1 to 2 eV too narrow, and can close.", "With spin–orbit coupling a gap in r²SCAN+rVV10 is usually too narrow, so it needn't be nearer the real one than the gap without."], "values": {"filled_shells": {"Ag 4d": {"electrons_per_atom": 9.9, "centre_eV": -2.22, "lower_mark_eV": -3.3, "upper_mark_eV": -0.6}, "Pb 6s": {"electrons_per_atom": 2.0, "centre_eV": -6.6, "lower_mark_eV": -7.7, "upper_mark_eV": -0.7}, "Pb 6p": {"electrons_per_atom": 1.4, "centre_eV": null, "lower_mark_eV": null, "upper_mark_eV": -1.5}, "Br 4p": {"electrons_per_atom": 5.4, "centre_eV": -1.97, "lower_mark_eV": -3.5, "upper_mark_eV": -0.5}}, "shares_within_0.3_eV_of_the_valence_band_top_percent": {"Br 4p": 70, "Ag 4d": 18, "Pb 6s": 11, "Pb 6p": 1, "the rest": 1}, "shares_within_0.3_eV_of_the_conduction_band_bottom_percent": {"Pb 6p": 73, "Br 4p": 6, "the rest": 21}, "shares_of_the_highest_filled_state_percent": {"Br 4p": 72, "Ag 4d": 16, "Pb 6s": 12, "the rest": 1}, "shares_of_the_lowest_empty_state_percent": {"Pb 6p": 75, "Br 4p": 2, "the rest": 22}}, "structure": {"cell": {"a": 13.421, "b": 8.927, "c": 7.704, "beta": 112.59}, "sites": [["Ag", "4i", 0.3813, 0, 0.9217], ["Pb", "2a", 0, 0, 0], ["Pb", "4h", 0, 0.2542, 0.5], ["Br", "4i", 0.1352, 0, 0.7582], ["Br", "4i", 0.3674, 0, 0.2558], ["Br", "8j", 0.131, 0.2446, 0.2578]], "relaxed_in": "r²SCAN+rVV10", "starting_structure": "a calculated one from the Alexandria database"}, "ground_state": {"method": "r²SCAN+rVV10", "program": "our DFT code", "energy_above_hull_meV_per_atom": 44, "magnetic_order": "none"}, "notes_on_the_results": {"notes": ["Part of Pb 6p lies far down, among the s bands, which pull its lower mark down to −14.2 eV, and can pull its centre too, which comes out at −3.92 eV, so neither is given as a value."]}, "run_times": {"this_property": ["Our DFT code, r²SCAN+rVV10 single point with density of states (13 atoms, 4×4×4 k-mesh, 8×8×8 k-mesh for the density of states): 46 s on 16 vCPUs (Intel Xeon)."]}}